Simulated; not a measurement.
{"formula": "Cr2CoPt9", "space_group": "P4/mmm", "property": "electric field gradients and quadrupole couplings", "method": {"name": "r²SCAN", "program": "dft", "known_error": "These runs use the DFT code's usual PAW data, as the ground state did."}, "notes": ["The gradients are for atoms at rest. Vzz is the tensor's principal value of largest size. A coupling is the size of eQVzz/h, for the isotope's tabulated quadrupole moment Q (Stone, IAEA, INDC(NDS)-0833, 2021). A site's number counts its element's sites in the structure's order.", "Spin–orbit coupling is left out, which can move the gradients at and beside Pt. In our tests it moved some heavy elements' by next to nothing, and Bi's in Bi₂Se₃ by over half.", "The gradients are those of the magnetic state, whose order, uneven filling of the orbitals or slight distortion can give a site a gradient or an asymmetry that the structure's symmetry forbids. Where it makes a site's atoms differ, the largest is given. An NQR line leaves out the hyperfine field of that order, which would split it.", "The remaining notes are on the crystal's structure and ground state.", "r²SCAN can give a metal moments that are too large, or that the real one lacks, and can choose the wrong order."], "caution": "Some of these results are doubtful; see the notes after them.", "values": {"sites": {"Cr": {"Vzz_1e21_V_per_m2": null}, "Co": {"Vzz_1e21_V_per_m2": -1.27, "asymmetry": 0.0, "isotope": "59Co", "quadrupole_coupling_size_MHz": 12.9, "highest_NQR_line_MHz": 2.77}, "Pt1": {"Vzz_1e21_V_per_m2": -3.1, "asymmetry": 0.0, "Vzz_axis": "along c"}, "Pt2": {"Vzz_1e21_V_per_m2": -6.11, "asymmetry": 0.02, "Vzz_axis": "at right angles to c"}, "Pt3": {"Vzz_1e21_V_per_m2": -5.76, "asymmetry": 0.0, "Vzz_axis": "along c"}, "Pt4": {"Vzz_1e21_V_per_m2": -3.81, "asymmetry": 0.0, "Vzz_axis": "at right angles to c"}}}, "structure": {"cell": {"a": 3.897, "c": 11.652}, "sites": [["Cr", "2g", 0, 0, 0.3324], ["Co", "1a", 0, 0, 0], ["Pt", "1c", 0.5, 0.5, 0], ["Pt", "2e", 0, 0.5, 0.5], ["Pt", "2h", 0.5, 0.5, 0.3316], ["Pt", "4i", 0, 0.5, 0.1645]], "relaxed_in": "r²SCAN", "starting_structure": "a calculated one from the Alexandria database"}, "ground_state": {"method": "r²SCAN", "program": "dft", "energy_above_hull_meV_per_atom": 0, "magnetic_order": "antiferromagnetic"}, "notes_on_the_results": {"notes": ["In 10²¹ V/m², Vzz comes out as −0.08 (asymmetry 0.00) at Cr. That isn't given as a value, since it changes much with the k-points.", "At Pt1, a coarser mesh of k-points changes the gradient by 7%.", "At Pt3, a coarser mesh of k-points changes the gradient by 7%.", "By Löwdin's projections in the DFT code, Pt2's d orbitals hold 8.98 electrons, and dxy + dx²−y² − (dxz + dyz)/2 − dz² is +0.05, with z along the axis of Vzz; Pt3's d orbitals hold 8.98 electrons, and dxy + dx²−y² − (dxz + dyz)/2 − dz² is +0.07, with z along the axis of Vzz; Pt4's d orbitals hold 8.98 electrons, and dxy + dx²−y² − (dxz + dyz)/2 − dz² is +0.09, with z along the axis of Vzz. These counts move charge from anions to cations, so they compare only between sites with like neighbours, and to about 0.03 electron. A positive imbalance makes Vzz more positive, but uneven p orbitals, which aren't counted, often outweigh it.", "The gradient at Pt1, Pt2, Pt3 and Pt4 is what is left of large parts that cancel.", "At Co, a coarser mesh of k-points may change the gradient by up to a quarter, or by 0.04 × 10²¹ V/m² where it is small.", "We haven't compared a gradient at Pt1, Pt2, Pt3 and Pt4 with measurement, so the known error doesn't cover it."]}, "run_times": {"this_property": ["r²SCAN single point with electric field gradients (24 atoms, 512 k-points, spin-polarised): 6.3 min on 16 vCPUs (Intel Xeon).", "r²SCAN single point with electric field gradients on a coarser k-mesh as a check (24 atoms, 243 k-points, spin-polarised): 60 s on 16 vCPUs (Intel Xeon).", "r²SCAN single point (24 atoms, 243 k-points, spin-polarised): 74 s on 16 vCPUs (AMD EPYC).", "Together these used 2.3 vCPU-hours."]}}